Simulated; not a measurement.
{"material": "amorphous Ti₆₅Hf₂₅Y₁₀ oxide", "family": "amorphous high-κ oxides", "design": {"base": "Ti", "second": "Hf", "second_percent": 25, "third": "Y", "third_percent": 10, "fourth": null, "fourth_percent": 0, "nitrogen": 0}, "nominal_atomic_percent": {"Hf": 8.47, "O": 66.1, "Ti": 22.03, "Y": 3.39}, "method": "One cell of this glass, which learned potentials quenched from the melt and DFT then relaxed. One cell's values scatter about the glass's. Springs kept the hot anions from pairing. So fast a quench leaves more disorder than a real glass has, and the composition may really crystallise or unmix. VASP then calculated the cells in r²SCAN+rVV10 at one k-point, without spin. A learned potential proposes how the ions follow a strain or a field, and directions in which it slides are pinned. That can leave one cell's modulus a fifth too high. The moduli are Voigt's averages, an upper bound. Neighbours are counted within 1.32 times the cation's usual distance to its three nearest anions, and their means are over the cations. The mean bond length averages each kind of bond's median. The formation energy is from the elements' crystals and molecules, with no correction. The electrons' responses are plain r²SCAN's. The spectrum is of independent electrons on a finer mesh, with the empty bands raised by HSE06's shift. Tauc's line is fitted where α is 30,000 to 200,000 per cm, and no gap is given where it ends well below the cells' lowest transitions. The index is at 633 nm, from ε∞ in a finite field, with that spectrum's dispersion.", "check_against_measurements": {"summary": "Against measurements on dense films and bulk glasses of oxides and oxynitrides, this method's mean error, and its root-mean-square error in a change, were: density 1% low and 5% (45 cases); Young's modulus 18% low and 21% (29 cases); index 1% high and 3% (34 cases); dielectric constant κ 3% low and 37% (76 cases); Tauc gap 13% low and 23% (31 cases, and 1 with no value). Over amorphous materials of all sorts, they were 1% high and 2% for 50 bond lengths, and 1% high and 13% for 53 coordination numbers. No formation energy or thermal conductivity was compared.", "properties": {"density": {"bar": "met", "least_change_taken_as_resolved": "12%"}, "Young's modulus": {"bar": "missed, with an error in a change of 21% (23% among films), against a bar of 11% and 64% for predicting no change", "least_change_taken_as_resolved": "26%"}, "refractive index": {"bar": "missed, with an error in a change of 4.1% among films, against a bar of 3.5% and 19% for predicting no change", "least_change_taken_as_resolved": "7%"}, "dielectric constant κ": {"bar": "missed, with an error in a change of 37% (45% among films), against a bar of 15% and 90% for predicting no change", "least_change_taken_as_resolved": "57%"}, "Tauc gap": {"bar": "missed, with an error in a change of 23%, against a bar of 9% and 39% for predicting no change", "least_change_taken_as_resolved": "26%"}, "mean bond length": {"bar": "missed, with an error in a change of 2.7% among films, against a bar of 2% and 22% for predicting no change", "least_change_taken_as_resolved": "4%"}, "mean coordination number": {"bar": "missed, with an error in a change of 13% (15% among films), against a bar of 10% and 69% for predicting no change", "least_change_taken_as_resolved": "17%"}}}, "atoms_in_the_cell": {"Hf": 8, "O": 66, "Ti": 22, "Y": 4}, "density_g_per_cm3": 5.571, "youngs_modulus_gpa": 117.802, "mean_coordination": 5.882, "mean_bond_length_angstrom": 2.036, "formation_energy_ev_per_atom": -3.48, "static_dielectric_constant": 24.764, "refractive_index": 2.286, "tauc_gap_ev": 4.236, "bulk_modulus_gpa": 115.655, "shear_modulus_gpa": 44.278, "electronic_dielectric_constant": 4.97, "hse06_gap_between_levels_at_gamma_ev": 4.2, "failures": [], "structure_from_the_learned_potential": {"cubic_cell_side_angstrom": 10.52, "positions_angstrom": {"Hf": [[3.517, 0.131, 0.581], [4.39, 7.407, 0.35], [1.662, 6.055, 8.744], [8.354, 5.374, 4.955], [5.481, 3.326, 10.127], [5.373, 2.955, 4.179], [2.373, 7.957, 5.715], [10.158, 5.636, 1.707]], "O": [[1.077, 4.084, 8.482], [8.149, 4.565, 9.324], [1.069, 6.928, 6.844], [7.24, 5.263, 6.712], [2.515, 6.027, 4.761], [4.571, 9.295, 9.842], [10.059, 6.31, 3.826], [5.905, 7.194, 3.115], [8.866, 8.859, 2.693], [3.31, 5.544, 7.508], [3.683, 2.575, 3.039], [10.495, 2.035, 9.73], [1.267, 4.744, 2.752], [6.837, 4.569, 3.906], [6.558, 7.803, 7.536], [9.097, 8.18, 0.075], [2.581, 10.423, 2.484], [1.206, 8.431, 3.99], [6.844, 2.489, 6.202], [3.496, 3.352, 10.107], [5.204, 1.358, 0.683], [1.035, 1.685, 7.451], [3.348, 2.592, 7.709], [2.033, 1.836, 0.791], [10.319, 3.799, 0.813], [9.583, 1.853, 5.231], [4.66, 4.778, 3.065], [8.139, 5.818, 1.58], [10.184, 9.833, 8.86], [1.634, 3.575, 5.464], [4.836, 1.193, 5.127], [9.004, 7.68, 7.613], [5.652, 4.435, 8.395], [2.789, 6.081, 10.354], [0.173, 10.351, 0.901], [6.413, 9.488, 5.121], [0.408, 1.921, 2.951], [7.633, 0.029, 0.171], [0.628, 7.458, 1.567], [2.394, 8.813, 0.573], [4.43, 9.022, 1.825], [1.162, 7.987, 9.054], [10.319, 5.831, 9.909], [6.556, 7.794, 0.366], [3.724, 8.728, 7.028], [6.588, 3.345, 1.385], [10.01, 4.659, 5.873], [6.82, 2.265, 9.017], [3.332, 6.772, 2.215], [6.606, 10.064, 2.393], [4.594, 4.025, 5.683], [8.092, 7.351, 4.898], [9.621, 9.145, 5.638], [2.724, 0.594, 9.227], [9.125, 2.907, 7.777], [8.775, 1.695, 1.649], [5.265, 0.179, 7.571], [4.83, 6.994, 8.862], [9.26, 4.022, 3.436], [7.825, 10.358, 7.094], [4.961, 6.628, 5.657], [7.075, 1.861, 3.482], [5.283, 5.355, 0.628], [1.423, 9.503, 6.566], [3.778, 8.4, 4.15], [2.151, 0.96, 4.97]], "Ti": [[7.758, 8.965, 1.101], [7.27, 3.553, 7.669], [6.272, 0.65, 6.137], [0.12, 8.68, 7.555], [6.553, 5.08, 2.056], [2.018, 2.265, 9.244], [0.009, 2.768, 6.455], [9.061, 2.281, 3.503], [0.42, 8.734, 0.095], [6.91, 1.235, 1.617], [2.215, 1.471, 3.371], [5.527, 8.92, 3.471], [4.335, 6.346, 3.96], [0.941, 5.08, 4.52], [2.419, 8.446, 2.471], [9.907, 3.988, 9.512], [3.103, 3.961, 6.61], [0.154, 1.635, 1.068], [5.329, 5.997, 7.34], [9.765, 8.222, 4.052], [7.902, 8.619, 6.325], [5.091, 8.878, 8.157]], "Y": [[7.996, 6.749, 9.345], [3.02, 0.513, 6.881], [3.078, 4.496, 1.487], [8.671, 0.845, 8.857]]}}, "structure_relaxed_by_dft": {"cubic_cell_side_angstrom": 10.508, "positions_angstrom": {"Hf": [[3.547, 0.063, 0.554], [4.462, 7.284, 0.269], [1.658, 5.94, 8.598], [8.315, 5.43, 5.101], [5.402, 3.269, 10.246], [5.369, 3.015, 4.044], [2.314, 8.071, 5.581], [10.066, 5.533, 2.077]], "O": [[1.186, 3.931, 8.519], [8.021, 4.546, 9.559], [1.18, 6.892, 6.762], [7.288, 5.357, 6.948], [2.628, 6.134, 4.792], [4.455, 9.122, 9.727], [10.08, 6.33, 4.079], [5.928, 7.144, 3.037], [8.702, 8.38, 2.452], [3.322, 5.42, 7.458], [3.607, 2.636, 2.99], [10.403, 2.081, 9.932], [1.25, 4.702, 3.078], [6.787, 4.66, 4.008], [6.805, 8.379, 7.64], [9.051, 8.043, 10.347], [2.786, 10.407, 2.572], [1.19, 8.449, 3.852], [6.84, 2.591, 6.311], [3.413, 3.263, 10.255], [5.228, 1.268, 0.679], [0.954, 1.602, 7.58], [3.39, 2.468, 7.803], [1.956, 1.584, 0.825], [0.218, 4.34, 0.646], [9.611, 1.998, 5.317], [4.585, 4.809, 3.06], [8.102, 5.697, 1.673], [10.301, 9.833, 9.01], [1.648, 3.621, 5.639], [4.84, 1.337, 5.078], [9.148, 7.924, 7.274], [5.527, 4.209, 8.398], [2.865, 6.081, 10.182], [10.482, 10.097, 1.176], [6.35, 9.566, 5.058], [0.383, 1.85, 2.97], [7.701, 0.025, 0.148], [0.511, 7.216, 1.479], [2.276, 8.864, 0.654], [4.491, 8.943, 1.717], [1.223, 7.868, 9.128], [10.095, 5.826, 8.928], [6.548, 7.679, 0.231], [3.669, 8.741, 6.911], [6.386, 3.282, 1.618], [9.99, 4.689, 5.996], [6.866, 2.226, 9.175], [3.336, 6.766, 2.14], [6.689, 10.014, 2.351], [4.643, 4.047, 5.662], [8.071, 7.398, 4.912], [9.3, 9.592, 4.98], [2.709, 0.537, 9.239], [9.126, 2.984, 7.887], [8.763, 1.811, 1.669], [5.244, 0.206, 7.524], [5.141, 6.874, 8.651], [9.177, 4.046, 3.515], [7.921, 0.141, 6.905], [5.173, 6.64, 5.664], [7.12, 1.821, 3.578], [5.26, 5.286, 0.607], [1.225, 9.511, 6.489], [3.838, 8.368, 4.11], [2.181, 1.068, 5.022]], "Ti": [[7.759, 8.828, 0.91], [7.227, 3.495, 7.848], [6.245, 0.784, 6.099], [0.243, 8.632, 7.726], [6.486, 5.125, 2.112], [1.93, 2.21, 9.364], [0.043, 2.818, 6.592], [9.034, 2.286, 3.592], [0.371, 8.579, 0.159], [6.954, 1.186, 1.605], [2.238, 1.459, 3.369], [5.588, 8.887, 3.384], [4.396, 6.339, 4.035], [0.994, 5.203, 4.806], [2.507, 8.442, 2.451], [9.816, 4.118, 9.487], [3.189, 3.777, 6.66], [0.095, 1.357, 1.16], [5.243, 5.732, 7.259], [9.672, 8.259, 3.903], [7.927, 8.916, 6.124], [5.104, 8.897, 8.035]], "Y": [[7.946, 6.753, 8.918], [2.928, 0.473, 6.954], [2.864, 4.596, 1.5], [8.743, 0.845, 8.827]]}}, "run_times": ["melt and quench on the learned potential PET-MAD-S 1.6, 6 runs (98 to 103 atoms): 6,197 to 7,615 s each on 4 vCPUs (AMD EPYC).", "r²SCAN+rVV10 relaxation in VASP, 6 runs (98 to 103 atoms): 398 to 3,695 s each on 16 vCPUs (AMD EPYC).", "r²SCAN response to a field in VASP, 4 runs (98 to 103 atoms): 988 to 2,377 s each on 16 vCPUs (AMD EPYC, Intel Xeon).", "r²SCAN+rVV10 force constants in VASP, 4 runs (98 to 103 atoms): 814 to 1,060 s each on 16 vCPUs (AMD EPYC, Intel Xeon).", "r²SCAN+rVV10 elastic constants in VASP, 6 runs (98 to 103 atoms): 903 to 3,567 s each on 16 vCPUs (AMD EPYC, Intel Xeon).", "HSE06 levels in VASP, 4 runs (98 to 103 atoms): 226 to 320 s each on 16 vCPUs (AMD EPYC, Intel Xeon).", "r²SCAN optical spectrum in VASP, 4 runs (98 to 103 atoms): 550 to 1,227 s each on 16 vCPUs (AMD EPYC, Intel Xeon)."]}